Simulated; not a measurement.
{"series": "Ni(iPr-amd)2* (iPr-amd is N,N'-diisopropylacetamidinate, C8H17N2), on the clean faces of conductors", "what_changes": "the face", "about": "These values are gathered from the members' own records, and the series may have further members that aren't given here. A pair of members is compared in the methods that have both. The methods disagree on it if two put it in opposite orders, each by more than any stated margin, and it's otherwise too close to tell if one is within that margin. Signs are counted likewise. A percentage is null where the mean size is within the margin. Agreement between methods doesn't show that they're right.", "quantities": [{"quantity": "the energy of Ni(iPr-amd)2(g) → Ni(iPr-amd)2*, in eV", "methods_and_checks": ["Plane-wave PAW DFT. rev-vdW-DF2 made the structures and vibrations, from starts that learned potentials proposed, and r²SCAN+rVV10, optB88-vdW and RPBE are single points on those structures. optB88-vdW is close kin to rev-vdW-DF2, so their agreement shows little, and RPBE has no dispersion, so it binds large fragments too weakly. A star marks what is adsorbed. Each fragment is alone in its cell on a clean face, where a film that grows is crowded and rough. Energies are electronic, with no zero-point energy unless they say so. Against 9 binding energies of H, O and small molecules on Ru, Rh and Ir, derived from measurements, the mean absolute error was 0.33 eV (29% of the mean size) in rev-vdW-DF2, 0.49 (43%) in r²SCAN+rVV10, 0.33 (29%) in optB88-vdW and 0.29 (25%) in RPBE. In rev-vdW-DF2, all of them were too strong. RPBE's error is mostly that of NH₃ and two alkanes, which it binds too weakly or not at all. In rev-vdW-DF2, 7 differences between them of over 0.2 eV (0.61 on average) were 25% off, and 100% had the right sign. So rev-vdW-DF2 missed our pass mark (0.2 eV and 25%, with differences under 50% off and 85% right in sign). Trends between faces are barely tested. No measured case had a halogen, a precursor or a large ligand, or was on Mo or a compound. In all 26 whole reactions that were checked against tabulated enthalpies (of metal halides, carbonyls and RuO₄), all four methods put the way from the gaseous precursor to the film too far uphill, by a mean 1.6 to 1.9 eV a molecule (47% to 57% of the mean size). Their spread doesn't show this error, and how it's shared among the steps is unknown."], "members": [{"member": "NiAl(100)", "note": "In DFT 2 of its 4 starts didn't stay whole, and the lowest of those became Ni(iPr-amd)* + iPr-amd*, so this minimum may be a high and short-lived one, whose energy is no guide to how strongly the face binds it.", "rev-vdW-DF2": -1.11, "r²SCAN+rVV10": -1.09, "optB88-vdW": -1.41, "RPBE": 0.8}, {"member": "NiAl(110)", "rev-vdW-DF2": -2.07, "r²SCAN+rVV10": -2.23, "optB88-vdW": -2.36, "RPBE": 1.0}, {"member": "NiSi(010)", "rev-vdW-DF2": -4.24, "r²SCAN+rVV10": -4.64, "optB88-vdW": -4.41}, {"member": "NiSi(111)", "rev-vdW-DF2": -3.56, "r²SCAN+rVV10": -3.88, "optB88-vdW": -3.8, "RPBE": -0.1}, {"member": "NiSi₂(111)", "rev-vdW-DF2": -3.14, "r²SCAN+rVV10": -3.35, "optB88-vdW": -3.4, "RPBE": -0.1}, {"member": "Ni₂Al₃(10-11)", "note": "In DFT 1 of its 5 starts didn't stay whole, and the lowest of those became Ni(iPr-amd)* + iPr-amd*, so this minimum may be a high and short-lived one, whose energy is no guide to how strongly the face binds it.", "rev-vdW-DF2": -5.19, "r²SCAN+rVV10": -5.25, "optB88-vdW": -5.4, "RPBE": -2.07}, {"member": "δ-Ni₂Si(100)", "rev-vdW-DF2": -3.2, "r²SCAN+rVV10": -3.63, "optB88-vdW": -3.41, "RPBE": 0.15}]}]}